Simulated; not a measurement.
{"formula": "La5In3", "space_group": "I4/mcm", "property": "a calculation that gave no result", "of": {"calculation": "the spins' linear response", "settings": {"transition": "Curie", "functional": "r2SCAN"}}, "method": {"name": "the spins' linear response, for the crystal as relaxed in r²SCAN", "program": "dft"}, "notes": ["The remaining notes are on the crystal's structure and ground state.", "r²SCAN can give a metal moments that are too large, or that the real one lacks, and can choose the wrong order."], "caution": "The crystal's structure or ground state is in some doubt; see the notes after the results.", "structure": {"cell": {"a": 12.976, "c": 6.306}, "sites": [["La", "4b", 0, 0.5, 0.25], ["La", "16k", 0.0869, 0.2195, 0], ["In", "4a", 0, 0, 0.25], ["In", "8h", 0.1601, 0.6601, 0]], "relaxed_in": "r²SCAN", "starting_structure": "a calculated one, made by putting other elements into a structure from the Materials Project or the Crystallography Open Database and relaxing it with the learned potential PET-OMat"}, "ground_state": {"method": "r²SCAN", "program": "dft", "energy_above_hull_meV_per_atom": 0, "magnetic_order": "ferromagnetic"}, "notes_on_the_results": {"notes": ["The calculation in r²SCAN gave no ordering temperature. In this calculation the moments die, so there is nothing to couple.", "The remaining notes are on the crystal's structure and ground state.", "Learned potentials relaxed some other structures of this formula and put them higher, and DFT didn't calculate them, so one may still be lower."]}, "run_times": {"this_calculation": ["r²SCAN single point (16 atoms, 45 k-points, spin-polarised, light settings): 42 s on 4 vCPUs (AMD EPYC)."]}}